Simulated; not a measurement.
{"formula": "BaAgAsS3", "space_group": "C2/m", "property": "relaxed structure and formation energy", "method": {"name": "r²SCAN+rVV10", "program": "dft", "known_error": "On compounds with a large volume per atom in our tests, it missed measured formation enthalpies by 0.06 eV per atom and volumes by 1.7% on average. Its competing phases and elements may have used one too. Put on one zero, their energies agreed within 0.13 meV per atom in nine of ten, but about one magnetic run in fifty ended in another state."}, "notes": ["A learned potential took the relaxation's first steps, and DFT finished it. No distortion of lower symmetry was looked for, except any that an order of spins or orbitals brings, so the crystal may be unstable against one.", "The hull is built from a list of measured and predicted phases of these elements, in the same method. Most of those were relaxed by a learned potential and then loosely by DFT, which in a few left the potential's cell as it was.", "In our tests the cohesive energies of 22 transition metals missed by 0.4 eV per atom on average, and a compound carries its elements' errors in proportion.", "A label such as S1 counts that element's sites, in the structure's order.", "Our list of phases has no other structure of this formula, so none was compared.", "r²SCAN+rVV10 puts Cu's and Ag's filled d levels too high, so such a compound's gap is typically 0.6 to 1.1 eV too narrow, and can close."], "values": {"formation_energy_eV_per_atom": -0.946, "energy_above_hull_meV_per_atom": 61, "cohesive_energy_eV_per_atom": 3.89, "band_gap_eV": 1.37, "gap_is_direct": false, "least_direct_gap_eV": 1.44, "density_g_per_cm3": 4.63, "volume_Å3_per_atom": 24.89, "magnetic_order": "none", "dimensions_of_bonding": 3, "is_polar": false, "nearest_neighbours_Å": {"As–S": 2.18, "Ag–S": 2.49, "Ba–S": 3.1}, "neighbours": {"Ag": "4 S (2 at 2.49 and 2 at 2.77 Å) and 1 Ag at 2.91 Å [AgS₄, with angles of 93, 98, 117 and 160°]", "Ba": "7 S at 3.10 to 3.48 Å", "As": "3 S (1 at 2.18 and 2 at 2.31 Å) [AsS₃ trigonal pyramid]", "S1": "1 As at 2.18 Å, 2 Ag at 2.77 Å and 1 Ba at 3.16 Å", "S2": "1 As at 2.31 Å, 1 Ag at 2.49 Å (As–S–Ag 108°) and 3 Ba (1 at 3.10, 1 at 3.25 and 1 at 3.48 Å)"}, "shortest_distances_of_other_pairs_Å": {"Ba–As": 3.88, "Ag–Ba": 3.93}, "lowest_mixture_of_other_formulas": [{"formula": "Ba2As2S5", "space_group": "Pca2_1", "share_of_atoms": 0.682, "formation_energy_eV_per_atom": -1.307, "structure_is_from": "the Materials Project"}, {"formula": "BaAg8S5", "space_group": "P2_1/m", "share_of_atoms": 0.212, "formation_energy_eV_per_atom": -0.47, "structure_is_from": "the Materials Project"}, {"formula": "Ag3AsS3", "space_group": "C2/c", "share_of_atoms": 0.106, "formation_energy_eV_per_atom": -0.157, "structure_is_from": "the Materials Project"}], "energy_above_that_mixture_meV_per_atom": 61}, "structure": {"cell": {"a": 10.312, "b": 7.366, "c": 8.525, "beta": 112.69}, "sites": [["Ag", "4g", 0, 0.1975, 0], ["Ba", "4i", 0.2067, 0, 0.6695], ["As", "4i", 0.404, 0, 0.3109], ["S", "4i", 0.242, 0, 0.0547], ["S", "8j", 0.0412, 0.2549, 0.303]], "relaxed_in": "r²SCAN+rVV10", "before_relaxation": {"source": "a calculated one from the Alexandria database", "space_group": "C2/m", "cell": {"a": 10.509, "b": 7.586, "c": 8.636, "beta": 113.39}, "sites": [["Ag", "4g", 0, 0.1961, 0], ["Ba", "4i", 0.2084, 0, 0.68], ["As", "4i", 0.4084, 0, 0.3135], ["S", "4i", 0.2385, 0, 0.0589], ["S", "8j", 0.0419, 0.2589, 0.302]]}}, "notes_on_the_results": {"notes": ["Through its 4 S, Ag shares edges with 1 Ag and 2 Ba, and corners with 4 Ba and 4 As. Through its 7 S, Ba shares a face with 1 Ba, edges with 2 Ag, 2 Ba and 1 As, and corners with 4 Ag, 4 Ba and 5 As. Through its 3 S, As shares an edge with 1 Ba, and corners with 4 Ag and 5 Ba.", "The formation energy is relative to fcc Ag, bcc Ba, grey As and orthorhombic S₈.", "No moments survive from a start with parallel spins.", "The band gap is indirect, from a point near k = (0, 0.37, 0) to the zone-boundary point k = (1, 0, 0). The least direct gap lies at the zone-boundary point k = (1, 0, 0). Here k is in the reciprocal axes of the conventional cell."]}, "run_times": {"relaxation_and_ground_state": ["The learned potential PET-MAD, first guess at the structure, which DFT may not use (12 atoms): 12 s on 4 vCPUs (AMD EPYC).", "r²SCAN+rVV10 single point (12 atoms, 36 k-points, spin-polarised): 19 s on 4 vCPUs (AMD EPYC).", "r²SCAN+rVV10 single point (12 atoms, 144 k-points): 10 s on 16 vCPUs (AMD EPYC).", "r²SCAN+rVV10 relaxation (12 atoms, 36 k-points, 7 steps): 13 s on 16 vCPUs (AMD EPYC).", "r²SCAN+rVV10 single point with band energies, 2 runs (12 atoms, 36 k-points): 10 s (bands at 37 k-points) and 11 s (bands at 78 k-points) on 16 vCPUs (AMD EPYC).", "r²SCAN+rVV10 single point with band energies (12 atoms, 36 k-points, bands at 9 k-points): 12 s on 4 vCPUs (AMD EPYC).", "Together these used 15 vCPU-minutes."]}}